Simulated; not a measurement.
{"property": "capture of carriers at a defect's level", "host": "Hf₀.₅Zr₀.₅O₂ in hafnia's polar orthorhombic form, with Hf and Zr in alternate (001) planes", "formula": "HfZrO4", "space_group": "Pc", "defect": "Sr on a site of Hf next to W on a site of Hf", "symbol": "Sr_Hf–W_Hf", "level": "(+2/+1)", "series": ["Capture at the levels of Sr_Hf–W_Hf in Hf₀.₅Zr₀.₅O₂ in hafnia's polar orthorhombic form, with Hf and Zr in alternate (001) planes", "Capture at the (+2/+1) level of Sr_Hf in Hf₀.₅Zr₀.₅O₂ in hafnia's polar orthorhombic form, with Hf and Zr in alternate (001) planes, alone and with a neighbouring defect", "Capture at the (+2/+1) level of W_Hf in Hf₀.₅Zr₀.₅O₂ in hafnia's polar orthorhombic form, with Hf and Zr in alternate (001) planes, alone and with a neighbouring defect"], "method": "Every value is calculated by DFT, and not measured, in our plane-wave PAW DFT code. Each is under its method's name: the screened hybrid HSE06; DD-r²SCAN, which is r²SCAN with a share of 1/ε∞ = 0.205 of unscreened exact exchange; the middle-range hybrid HISS; or plain r²SCAN, whose gap is too narrow. The cell has 144 sites, on r²SCAN's lattice, with one mean-value k-point and smooth cutoffs centred on 510 eV (HSE06 and HISS) and 540 eV (DD-r²SCAN and r²SCAN). Each charge's start came from a search of many sites, shapes and spins in r²SCAN and HSE06, on an earlier build. HSE06 relaxed those starts. To find two states that a downhill path joins, one charge's structure is then given the other charge and relaxed. Each method relaxed both states at those spins, and followed each along the line through the minima, with closed shells kept unpolarised. Lower electronic states were searched for at both minima's structures, and not at the other points. The points take a looser SCF tolerance than the default, which moved a test's energy by under 0.2 meV. Where the carrier leaves its orbital on the defect, the difference of the two curves is extended as a straight line. Levels have Kumagai and Oba's correction (Phys. Rev. B 89, 195205), and count from that method's own band edges. The ions beyond the cell are added, as a second vibration that a point charge displaces, to the relaxation energies, Huang–Rhys factors, light, barriers and cross-sections. Cross-sections follow Alkauskas, Yan and Van de Walle (Phys. Rev. B 90, 075202), on each method's anharmonic curves. All take HSE06's electron–phonon coupling with the bands within 26 meV of the edge, uncorrected for the cell's charge, and a point charge's Sommerfeld factor at HSE06's harmonic mean mass. That analysis is by our own code. There is no spin–orbit coupling, dispersion term, vibrational entropy or narrowing of the gap by vibrations.", "lab_check": {"result": "This kind missed most of the marks that were set before it was compared with measurements. Only its levels passed. The figures are HSE06's, mostly for Si, Ge and GaN, and no gate oxide or silicon nitride was checked.", "levels": "Passed in HSE06 and DD-r²SCAN, and missed in the other two. 55 of 57 were found, and missed by 0.13 eV on average (10% of the gap), and by up to 0.67. DD-r²SCAN's missed by 0.13, HISS's by 0.18 and r²SCAN's by 0.28. Differences within a host missed by 0.14 eV, which is 90% of their mean size, though those over 0.2 eV had the right sign in 93% of pairs. The only three in oxides (Ga₂O₃ and ZnO) were all about 0.4 eV too shallow (34 to 71% of their depth). HSE06's gaps of GaN and AlN are 8% too narrow, and the other hybrids' 5 to 16% too wide. Oxides' gaps may be further off.", "relaxation_energies": "Missed. 20 were too large by 0.17 eV on average (53% of the measured mean), as an offset and not a factor, and the other hybrids' were larger still. In GaN about 0.07 eV of that comes from how the measured ones are defined. Changes within a host were good to 28%, and those over 0.1 eV had the right sign in 96% of pairs. Ten phonon energies were 37% too low, largely as they leave out the ions beyond the cell.", "light": "Missed. All 16 energies were too low, by 0.45 eV on average (17%; DD-r²SCAN's missed by 12% and HISS's by 11%) and by up to 1.3 in ZnO, though changes over 0.2 eV within a host all had the right sign. Ten widths in GaN were within 11% on average, but their order was unreliable.", "cross_sections": "Missed badly. 30 of 44 got a value. The 16 that release under three times their relaxation energy were off by a median factor of 10, and by up to 10⁵. The other 14 were off by a median factor of about 6,000, and by up to 10¹⁰ or more, nearly all too low, as were all 7 at attractive centres.", "barriers": "Missed. The cross-sections' own had a value for only 11, which missed by 0.02 eV on average, or as much as their size. Of the 16 classical barriers on the curves, 8 were under 0.1 eV, and the rest were 0.12 to 2.3 eV. So a high barrier or a small cross-section here doesn't show that the real capture is slow."}, "known_error": "A random sample, of 69 levels of 25 defects, was repeated in HSE06 in a cell about twice as large, at one k-point. In gaps over 2 eV the levels moved by 0.3% of the gap on average, the relaxation energies by 1.5% of their mean and the barriers by 5% of theirs. In narrower gaps those were 1.3%, 7% and 27%, the last mostly in a few cases. Cross-sections typically moved under twofold, but at worst by over 10⁵ (in Ge). By the later, fuller set of those repeats, about one in nine distances between the minima, and one in seven Huang–Rhys factors, moved by 10% or more. Searching 26 crossings in all coordinates changed their barriers by about 20% of their mean, and lowered 5 by over 0.1 eV. In a small cell, VASP's HSE06 repeated 172 sums of the two relaxation energies to 0.3% of their mean in the wider gaps, and to 0.5% in the narrower. In one more it ended in another electronic state, and was 55% higher. A barrier that rests on an extended curve is rough. Searching 61 defects again, with three times the random moves, found a lower state at 7 of their 183 stable charges (4%).", "definitions": "Q is the mass-weighted distance along the straight line from the higher charge's minimum (x = 0) to the lower's (x = 1). A charge's relaxation energy is its energy at the other's structure above its own minimum. Its phonon energy is from the cell's curvature along Q about that minimum, and its Huang–Rhys factor counts the phonons in its relaxation. A barrier on the curves is the least classical energy at which the two states meet, with the carrier at its band's edge. Tunnelling or a crossing off the line can make a real activation energy far lower, and a repulsive centre's field adds to it. Marcus's is (released − λ)²/4λ, for the mean relaxation energy λ, where the two are within twofold. A capture is inverted if it releases more than the final charge's relaxation energy. Light's energies are vertical ones, between the level and that band's edge. They're given where they lie in the gap and both charges keep the carrier on the defect, and don't show that it glows. A width is at half height, for a Gaussian. It takes one vibration along the line for all those in the cell, and so is narrower than they would give wherever soft and stiff ones both take part. A cross-section is for direct capture by many phonons alone, into one final structure, and is the coefficient over √(3kT/m), with the density-of-states mass. It leaves out capture through excited or hydrogen-like states, other vibrations, Auger capture and light, so a real one can be far larger. The carrier is taken to be in its band, though many oxides trap holes by themselves. A host's atom between the sites, with an empty site beside it, has sometimes just swung aside by about 1 Å, with its bonds whole. A small v is a vacancy.", "notes_with_values_in_HSE06_unless_they_name_another_method": ["In this host HSE06 traps a hole with no defect, about 0.35 eV from its band's edge. So a defect binds one only by as much as its level is deeper than that.", "Some of these results are doubtful; see the notes after them."], "band_gap_eV": {"HSE06": 5.62, "DD-r²SCAN": 6.33, "HISS": 6.49, "r²SCAN": 4.47}, "level_above_valence_band_eV": {"HSE06": 1.17, "DD-r²SCAN": 1.34, "HISS": 1.73, "r²SCAN": 0.14}, "distance_between_the_minima_u½Å": {"HSE06": 7.15, "DD-r²SCAN": 7.01, "HISS": 7.23, "r²SCAN": 7.19}, "longest_move_of_an_atom_Å": {"HSE06": 0.51, "DD-r²SCAN": 0.49, "HISS": 0.56, "r²SCAN": 0.47}, "part_of_each_relaxation_energy_from_ions_beyond_the_cell_eV": 0.29, "states": [{"charge": 2, "net_spin_μB": 0, "structure_in_HSE06": "One Sr lies 0.30 Å from a 7-fold site of Hf, with 8 O at 2.33 to 2.85 Å. One W lies on a 7-fold site of Hf, with 7 O at 1.77 to 2.24 Å. Those two atoms are 3.80 Å apart. Of the host's other atoms, these have drawn together: O–O from 2.54 to 1.45 Å and Hf–O from 3.28 to 2.31 Å.", "relaxation_is_a_rough_one_from_an_extended_curve_in": "HSE06, DD-r²SCAN and HISS", "relaxation_energy_eV": {"HSE06": 3.2, "DD-r²SCAN": 3.25, "HISS": 3.88}, "phonon_energy_meV": {"HSE06": 32, "DD-r²SCAN": 33, "HISS": 35}, "Huang_Rhys_factor": {"HSE06": 93.0, "DD-r²SCAN": 93.0, "HISS": 110.0}}, {"charge": 1, "net_spin_μB": 1, "structure_in_HSE06": "One Sr lies on a 7-fold site of Hf, with 8 O at 2.31 to 3.04 Å. One W lies on a 7-fold site of Hf, with 7 O at 1.77 to 2.29 Å. Those two atoms are 3.82 Å apart.", "relaxation_energy_eV": {"HSE06": 2.97, "DD-r²SCAN": 3.11, "HISS": 2.87, "r²SCAN": 3.26}, "phonon_energy_meV": {"HSE06": 24, "DD-r²SCAN": 24, "HISS": 24}, "Huang_Rhys_factor": {"HSE06": 120.0, "DD-r²SCAN": 120.0, "HISS": 110.0}}], "electron_capture": {"reaction": "Sr_Hf–W_Hf(+2) + e⁻ → Sr_Hf–W_Hf(+1)", "centre": "attractive", "energy_released_eV": {"HSE06": 4.45, "DD-r²SCAN": 4.99, "HISS": 4.77, "r²SCAN": 4.32}, "barrier_rests_on_an_extended_curve_in": "HSE06, DD-r²SCAN and HISS", "barrier_on_the_curves_eV": {"HSE06": 0.02, "DD-r²SCAN": 0.09, "HISS": 0.0}, "Marcus's_barrier_eV": {"HSE06": 0.15, "DD-r²SCAN": 0.26, "HISS": 0.14}, "emitted_light_eV": {"HSE06": 1.48, "DD-r²SCAN": 1.88, "HISS": 1.9, "r²SCAN": 1.06}, "no_cross_section": "No usable electron–phonon coupling was obtained."}, "hole_capture": {"reaction": "Sr_Hf–W_Hf(+1) + h⁺ → Sr_Hf–W_Hf(+2)", "centre": "repulsive", "energy_released_eV": {"HSE06": 1.17, "DD-r²SCAN": 1.34, "HISS": 1.73, "r²SCAN": 0.14}, "barrier_rests_on_an_extended_curve_in": "HSE06, DD-r²SCAN and HISS", "Marcus's_barrier_eV": {"HSE06": 0.3, "DD-r²SCAN": 0.27, "HISS": 0.2}, "absorbed_light_that_frees_the_carrier_eV": {"HSE06": 4.14, "DD-r²SCAN": 4.45, "HISS": 4.6, "r²SCAN": 3.41}, "no_cross_section": "No usable electron–phonon coupling was obtained."}, "agreement_between_methods": {"the_level_lies": {"in the gap's lower half": "HSE06, DD-r²SCAN, HISS and r²SCAN"}, "the_lower_barrier_on_the_curves_is": {"the electron's": "HSE06, DD-r²SCAN and HISS"}, "the_electron's_capture_is": {"inverted": "HSE06, DD-r²SCAN and HISS"}, "the_hole's_capture_is": {"not inverted": "HSE06, DD-r²SCAN and HISS"}, "range_of_λ_among_the_hybrids_as_percent_of_its_mean": 9}, "atoms_in_HSE06": {"orbital_that_takes_the_carrier": "By Löwdin's projections at x = 0.4 and one k-point, which can make like atoms differ, it has 44% on O13 (mostly p) and 42% on O14 (mostly p), and 9% on the half of the atoms that is furthest from the defect.", "bonds_and_near_distances_that_change_most_Å_from_+2_to_+1": ["Hf2–O15 2.309 → 3.106", "O13–O14 1.450 → 2.085", "Hf2–O14 2.647 → 2.213", "O13–Sr1 2.675 → 2.322", "Hf1–O13 2.967 → 3.166", "Zr1–O14 2.383 → 2.194"], "columns": "atom | place at x = 0, in Å from the defect's middle | move to x = 1, in Å | moments at x = 0 and 1, in μB | Bader charges likewise", "nearest_atoms": ["Sr1 | -1.43 -1.25 0.01 | 0.06 -0.12 0.03 | 0.00 0.04 | 1.63 1.61", "W1 | 1.43 1.25 -0.01 | -0.01 0.00 0.01 | 0.00 0.00 | 3.22 3.22", "O1 | 0.65 -0.17 -0.73 | 0.00 0.01 -0.02 | 0.00 0.00 | -1.14 -1.13", "O2 | 2.31 2.49 -1.20 | -0.01 -0.01 0.01 | 0.00 0.00 | -1.28 -1.28", "O3 | 1.87 0.27 1.61 | -0.01 -0.01 0.00 | 0.00 0.00 | -1.27 -1.27", "O4 | 0.14 2.17 1.17 | -0.01 -0.01 -0.02 | 0.00 0.00 | -1.31 -1.30", "O5 | 3.12 0.33 -0.61 | 0.00 -0.01 0.01 | 0.00 0.00 | -1.30 -1.31", "O6 | 2.65 2.57 1.23 | 0.00 -0.01 0.01 | 0.00 0.00 | -1.35 -1.36", "O7 | -0.18 2.17 -1.26 | -0.01 0.05 -0.02 | 0.00 0.00 | -1.34 -1.34", "O8 | -2.78 -2.59 1.35 | -0.01 -0.01 0.03 | 0.00 0.00 | -1.36 -1.36", "O9 | -0.64 -0.39 2.11 | -0.03 -0.04 0.03 | 0.00 0.00 | -1.33 -1.33", "O10 | -2.96 -2.58 -1.36 | -0.01 -0.01 0.02 | 0.00 0.00 | -1.37 -1.37", "O11 | -0.08 -2.86 -1.33 | 0.02 -0.04 -0.01 | 0.00 0.00 | -1.39 -1.39", "O12 | 0.01 -2.85 1.34 | 0.02 -0.04 0.02 | 0.00 0.01 | -1.36 -1.36", "O13 | -2.52 1.05 -0.84 | 0.32 -0.40 0.07 | 0.00 0.56 | -0.74 -1.00", "Hf1 | -1.22 3.56 0.06 | -0.03 0.01 -0.05 | 0.00 0.00 | 2.78 2.78", "Hf2 | -4.30 1.02 0.35 | 0.28 0.22 -0.27 | 0.00 0.00 | 2.76 2.78", "O14 | -2.69 2.44 -1.22 | -0.14 0.14 -0.02 | 0.00 0.33 | -0.76 -1.18", "O15 | -5.79 -0.25 1.56 | -0.19 -0.21 0.22 | 0.00 0.00 | -1.40 -1.37", "Zr1 | -4.30 3.61 -2.53 | 0.03 0.00 -0.01 | 0.00 0.02 | 2.74 2.74"]}, "curves_in_HSE06": {"columns": "x | Q in u½Å | the cell's energy in eV above its own minimum, of Sr_Hf–W_Hf(+2) | of Sr_Hf–W_Hf(+1). Brackets mark a point that the curve leaves out, as one charge's electrons are changing their state there or before it, and a dash one that wasn't obtained.", "points": ["-0.50 | -3.59 | 2.649 | (5.347)", "-0.39 | -2.81 | 1.442 | (4.134)", "-0.28 | -1.98 | 0.633 | (3.321)", "-0.17 | -1.25 | 0.227 | (2.912)", "0.00 | 0.00 | 0.000 | (2.681)", "0.20 | 1.43 | 0.203 | (2.560)", "0.40 | 2.86 | 0.665 | 1.367", "0.60 | 4.29 | 1.212 | 0.578", "0.80 | 5.72 | (1.691) | 0.139", "1.00 | 7.15 | (2.014) | 0.000", "1.20 | 8.58 | (2.240) | 0.131", "1.43 | 10.22 | (2.573) | 0.588", "1.67 | 11.92 | – | 1.453", "1.87 | 13.36 | – | 2.671"]}, "host_crystal": {"primitive_cell_Å": ["0.0000 5.0511 0.0000", "-0.0077 0.0000 5.0781", "5.2654 0.0000 -0.0080"], "supercell_matrix": [[-2, 1, -1], [1, -2, -1], [-1, -2, 1]], "nearest_image_Å": 12.5, "means_over_directions_in_r²SCAN": {"optical_permittivity": 4.88, "static_permittivity": 23.6, "mean_longitudinal_optical_phonon_meV": 83}, "masses_of_one_band_and_valley_in_HSE06": {"electron": {"density_of_states": 1.8, "harmonic_mean": 1.8}, "hole": {"density_of_states": 2.5, "harmonic_mean": 1.7}}}, "notes_on_the_results": {"notes_with_values_in_HSE06_unless_they_name_another_method": ["Sr_Hf–W_Hf(+1) is never the lowest charge (a negative U), by at least 0.19 eV: +2 and 0 are equal at 0.99 eV from the valence band's edge.", "When the lowest Sr_Hf–W_Hf(+2) was given an electron, it relaxed to a state 2.00 eV above the lowest Sr_Hf–W_Hf(+1).", "In HSE06, DD-r²SCAN and HISS the carrier changes its orbital on the defect between the minima. The curves keep to one orbital, so barriers beyond that change are less sure.", "In r²SCAN the two states didn't keep one localised orbital and their own minima along the line, so there are no curves."]}, "run_times": ["HSE06 relaxation and search for lower electronic states in our DFT code, 4 runs (144 atoms): 29 to 55 s each on one H100.", "HSE06 in our DFT code: both charges' relaxations, the points of both curves, and the searches for lower electronic states (144 atoms): 273 s on one H100.", "HSE06 relaxation of the perfect supercell, and band edges in the primitive cell, in our DFT code (144 atoms): 24 s on one H200.", "HSE06 electron–phonon couplings with the band edges in our DFT code (144 atoms): 62 s on one H100.", "DD-r²SCAN in our DFT code: both charges' relaxations, the points of both curves, and the searches for lower electronic states (144 atoms): 437 s on one H100.", "DD-r²SCAN relaxation of the perfect supercell, and band edges in the primitive cell, in our DFT code (144 atoms): 24 s on one H200.", "HISS in our DFT code: both charges' relaxations, the points of both curves, and the searches for lower electronic states (144 atoms): 489 s on one H100.", "HISS relaxation of the perfect supercell, and band edges in the primitive cell, in our DFT code (144 atoms): 34 s on one H200.", "r²SCAN in our DFT code: both charges' relaxations, the points of both curves, and the searches for lower electronic states (144 atoms): 1,666 s on 32 vCPUs (AMD EPYC 9755).", "r²SCAN relaxation of the perfect supercell, and band edges in the primitive cell, in our DFT code (144 atoms): 17 s on 32 vCPUs (AMD EPYC)."]}